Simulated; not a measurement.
{"formula": "BAs", "space_group": "F-43m", "property": "the elastic constants, and the bulk, shear and Young's moduli", "method": {"name": "small strains, starting from the crystal as relaxed in rVV10", "program": "VASP 6.6.1", "run_in": "rVV10", "as_run": ["VASP strained the relaxed crystal, in rVV10."], "in_general": "The cell is strained slightly along each independent direction, its atoms are relaxed, and the elastic constants are read from the stresses, in the ground state's own method and magnetic order. The moduli are Hill's means for a dense polycrystal at 0 K. They say how a perfect crystal gives at first, and nothing of when it yields or breaks. Our DFT code, VASP or ABINIT gives the forces and stresses, and our own scripts fit the constants to them. Outside our DFT code they also relax the atoms, and they correct VASP's stress for its cutoff."}, "notes": ["VASP strained the relaxed crystal, in rVV10."], "structure": {"cell": {"a": 4.837}, "sites": [["B", "4a", 0, 0, 0], ["As", "4c", 0.25, 0.25, 0.25]], "relaxed_in": "rVV10", "starting_structure": "a measured one from the Crystallography Open Database"}, "values": {"bulk_modulus_in_GPa": 126, "shear_modulus_in_GPa": 123, "Young's_modulus_in_GPa": 278}, "notes_on_the_results": {"notes": ["Elastic constants in GPa (atoms relaxed under strains of about 1%): C₁₁ = 259, C₁₂ = 60.1, C₄₄ = 142.", "A polycrystal, by Hill's mean: bulk modulus 126 GPa, shear modulus 123 GPa, Young's modulus 278 GPa, Poisson's ratio 0.13."]}, "run_times": {"this_calculation": ["The learned potential PET-OMat, finite-difference Hessian to precondition DFT's relaxation, 2 runs (2 atoms): 8 s each on 4 vCPUs (AMD EPYC).", "VASP, rVV10 relaxation in a fixed cell for the elastic constants, 2 runs (2 atoms, 9×9×9 k-mesh, 2 steps): 22 to 24 s each on 16 vCPUs (AMD EPYC).", "Together these used 13 vCPU-minutes."]}}